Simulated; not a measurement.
{"series": "Responses to fields and strains: ZrO2 with 1 X on cation sites and 1 Ta on cation sites, in a cell of 32 formula units, stress-free", "what_changes": "the element X", "about": "These values are gathered from the members' own records, and the series may have further members that aren't given here. A pair of members is compared in the methods that have both. The methods disagree on it if two put it in opposite orders, each by more than any stated margin, and it's otherwise too close to tell if one is within that margin. Signs are counted likewise. A percentage is null where the mean size is within the margin. Agreement between methods doesn't show that they're right.", "quantities": [{"quantity": "the polar phase's mean static permittivity", "methods_and_checks": ["DFT, for one domain at 0 K, from structures that the learned potential PET-MAD proposed. Each functional has its own relaxations. Against measurements, the static permittivity of stress-free cells in r²SCAN+rVV10 had errors of −31 to +145% (8 values) in HfO2 and its alloys and −11 to +27% (6 values) in ZrO2 and its alloys."], "members": [{"member": "Al", "r²SCAN+rVV10": 25.5, "r²SCAN": 26.6, "PBEsol": 26.8, "LDA": 24.9, "HSE06": 25.5}, {"member": "Ga", "r²SCAN+rVV10": 25.6, "r²SCAN": 26.5, "PBEsol": 26.9, "LDA": 25.1, "HSE06": 25.5}, {"member": "In", "r²SCAN+rVV10": 25.0, "r²SCAN": 25.9, "PBEsol": 26.4, "LDA": 24.6, "HSE06": 24.9}, {"member": "Sc", "r²SCAN+rVV10": 25.1, "r²SCAN": 26.0, "PBEsol": 26.5, "LDA": 24.7, "HSE06": 24.9}, {"member": "Y", "r²SCAN+rVV10": 25.2, "r²SCAN": 26.1, "PBEsol": 26.5, "LDA": 24.7, "HSE06": 25.0}, {"member": "La", "r²SCAN+rVV10": 26.0, "r²SCAN": 26.9, "PBEsol": 27.3, "LDA": 25.4, "HSE06": 25.8}, {"member": "Gd", "r²SCAN+rVV10": 25.3, "r²SCAN": 26.2, "PBEsol": 26.7, "LDA": 24.8, "HSE06": 25.2}, {"member": "Lu", "r²SCAN+rVV10": 25.0, "r²SCAN": 25.9, "PBEsol": 26.4, "LDA": 24.5, "HSE06": 24.9}], "agreement": {"margin": 0.3, "all methods": {"on_each_member's_sign": {"agree": 8, "disagree": 0}, "on_each_pair's_order": {"agree": 10, "disagree": 0, "too_close_to_tell": 18}}, "r²SCAN against r²SCAN+rVV10": {"on_each_member's_sign": {"agree": 8, "disagree": 0}, "on_each_pair's_order": {"agree": 13, "disagree": 0, "too_close_to_tell": 15}, "mean_difference": 0.925, "mean_absolute_difference_as_percent_of_the_mean_size": 3.7, "mean_absolute_difference_in_changes_between_members_as_percent_of_their_mean_size": 12.4}, "PBEsol against r²SCAN+rVV10": {"on_each_member's_sign": {"agree": 8, "disagree": 0}, "on_each_pair's_order": {"agree": 13, "disagree": 0, "too_close_to_tell": 15}, "mean_difference": 1.35, "mean_absolute_difference_as_percent_of_the_mean_size": 5.3, "mean_absolute_difference_in_changes_between_members_as_percent_of_their_mean_size": 14.2}, "LDA against r²SCAN+rVV10": {"on_each_member's_sign": {"agree": 8, "disagree": 0}, "on_each_pair's_order": {"agree": 11, "disagree": 0, "too_close_to_tell": 17}, "mean_difference": -0.5, "mean_absolute_difference_as_percent_of_the_mean_size": 2.0, "mean_absolute_difference_in_changes_between_members_as_percent_of_their_mean_size": 21.2}, "HSE06 against r²SCAN+rVV10": {"on_each_member's_sign": {"agree": 8, "disagree": 0}, "on_each_pair's_order": {"agree": 12, "disagree": 0, "too_close_to_tell": 16}, "mean_difference": -0.125, "mean_absolute_difference_as_percent_of_the_mean_size": 0.5, "mean_absolute_difference_in_changes_between_members_as_percent_of_their_mean_size": 19.5}}}, {"quantity": "the polar phase's e33, in C/m²", "methods_and_checks": ["DFT, for one domain at 0 K, from structures that the learned potential PET-MAD proposed. Each functional has its own relaxations. Signs are for an axis along the polarisation, as counted from the fluorite structure. This quantity wasn't checked against measurements in HfO2 or ZrO2."], "members": [{"member": "Al", "r²SCAN+rVV10": -1.78, "r²SCAN": -1.64, "PBEsol": -1.66, "LDA": -1.85, "HSE06": -1.57}, {"member": "Ga", "r²SCAN+rVV10": -1.79, "r²SCAN": -1.64, "PBEsol": -1.67, "LDA": -1.87, "HSE06": -1.55}, {"member": "In", "r²SCAN+rVV10": -1.67, "r²SCAN": -1.52, "PBEsol": -1.57, "LDA": -1.77, "HSE06": -1.46}, {"member": "Sc", "r²SCAN+rVV10": -1.65, "r²SCAN": -1.49, "PBEsol": -1.54, "LDA": -1.75, "HSE06": -1.42}, {"member": "Y", "r²SCAN+rVV10": -1.69, "r²SCAN": -1.52, "PBEsol": -1.58, "LDA": -1.79, "HSE06": -1.44}, {"member": "La", "r²SCAN+rVV10": -1.82, "r²SCAN": -1.63, "PBEsol": -1.69, "LDA": -1.93, "HSE06": -1.54}, {"member": "Gd", "r²SCAN+rVV10": -1.73, "r²SCAN": -1.56, "PBEsol": -1.61, "LDA": -1.83, "HSE06": -1.48}, {"member": "Lu", "r²SCAN+rVV10": -1.65, "r²SCAN": -1.49, "PBEsol": -1.54, "LDA": -1.75, "HSE06": -1.42}], "agreement": {"margin": 0.015, "all methods": {"on_each_member's_sign": {"agree": 8, "disagree": 0}, "on_each_pair's_order": {"agree": 23, "disagree": 3, "too_close_to_tell": 2}}, "r²SCAN against r²SCAN+rVV10": {"on_each_member's_sign": {"agree": 8, "disagree": 0}, "on_each_pair's_order": {"agree": 23, "disagree": 0, "too_close_to_tell": 5}, "mean_difference": 0.161, "mean_absolute_difference_as_percent_of_the_mean_size": 9.4, "mean_absolute_difference_in_changes_between_members_as_percent_of_their_mean_size": 22.6}, "PBEsol against r²SCAN+rVV10": {"on_each_member's_sign": {"agree": 8, "disagree": 0}, "on_each_pair's_order": {"agree": 25, "disagree": 0, "too_close_to_tell": 3}, "mean_difference": 0.115, "mean_absolute_difference_as_percent_of_the_mean_size": 6.7, "mean_absolute_difference_in_changes_between_members_as_percent_of_their_mean_size": 13.3}, "LDA against r²SCAN+rVV10": {"on_each_member's_sign": {"agree": 8, "disagree": 0}, "on_each_pair's_order": {"agree": 26, "disagree": 0, "too_close_to_tell": 2}, "mean_difference": -0.095, "mean_absolute_difference_as_percent_of_the_mean_size": 5.5, "mean_absolute_difference_in_changes_between_members_as_percent_of_their_mean_size": 16.8}, "HSE06 against r²SCAN+rVV10": {"on_each_member's_sign": {"agree": 8, "disagree": 0}, "on_each_pair's_order": {"agree": 23, "disagree": 2, "too_close_to_tell": 3}, "mean_difference": 0.237, "mean_absolute_difference_as_percent_of_the_mean_size": 13.8, "mean_absolute_difference_in_changes_between_members_as_percent_of_their_mean_size": 33.6}}}, {"quantity": "the polar phase's d33 with its plane clamped, in pm/V", "methods_and_checks": ["DFT, for one domain at 0 K, from structures that the learned potential PET-MAD proposed. Each functional has its own relaxations. Signs are for an axis along the polarisation, as counted from the fluorite structure. This quantity wasn't checked against measurements in HfO2 or ZrO2."], "members": [{"member": "Al", "r²SCAN+rVV10": -4.72, "r²SCAN": -4.31, "PBEsol": -4.55, "LDA": -4.94, "HSE06": -3.97}, {"member": "Ga", "r²SCAN+rVV10": -4.75, "r²SCAN": -4.31, "PBEsol": -4.58, "LDA": -5.0, "HSE06": -3.94}, {"member": "In", "r²SCAN+rVV10": -4.5, "r²SCAN": -4.04, "PBEsol": -4.36, "LDA": -4.79, "HSE06": -3.71}, {"member": "Sc", "r²SCAN+rVV10": -4.41, "r²SCAN": -3.93, "PBEsol": -4.25, "LDA": -4.7, "HSE06": -3.6}, {"member": "Y", "r²SCAN+rVV10": -4.58, "r²SCAN": -4.06, "PBEsol": -4.39, "LDA": -4.87, "HSE06": -3.69}, {"member": "La", "r²SCAN+rVV10": -5.08, "r²SCAN": -4.46, "PBEsol": -4.83, "LDA": -5.4, "HSE06": -4.02}, {"member": "Gd", "r²SCAN+rVV10": -4.72, "r²SCAN": -4.19, "PBEsol": -4.52, "LDA": -5.0, "HSE06": -3.8}, {"member": "Lu", "r²SCAN+rVV10": -4.45, "r²SCAN": -3.95, "PBEsol": -4.28, "LDA": -4.73, "HSE06": -3.62}], "agreement": {"margin": 0.05, "all methods": {"on_each_member's_sign": {"agree": 8, "disagree": 0}, "on_each_pair's_order": {"agree": 21, "disagree": 1, "too_close_to_tell": 6}}, "r²SCAN against r²SCAN+rVV10": {"on_each_member's_sign": {"agree": 8, "disagree": 0}, "on_each_pair's_order": {"agree": 22, "disagree": 0, "too_close_to_tell": 6}, "mean_difference": 0.495, "mean_absolute_difference_as_percent_of_the_mean_size": 10.6, "mean_absolute_difference_in_changes_between_members_as_percent_of_their_mean_size": 30.3}, "PBEsol against r²SCAN+rVV10": {"on_each_member's_sign": {"agree": 8, "disagree": 0}, "on_each_pair's_order": {"agree": 22, "disagree": 0, "too_close_to_tell": 6}, "mean_difference": 0.181, "mean_absolute_difference_as_percent_of_the_mean_size": 3.9, "mean_absolute_difference_in_changes_between_members_as_percent_of_their_mean_size": 14.7}, "LDA against r²SCAN+rVV10": {"on_each_member's_sign": {"agree": 8, "disagree": 0}, "on_each_pair's_order": {"agree": 23, "disagree": 0, "too_close_to_tell": 5}, "mean_difference": -0.278, "mean_absolute_difference_as_percent_of_the_mean_size": 6.0, "mean_absolute_difference_in_changes_between_members_as_percent_of_their_mean_size": 13.4}, "HSE06 against r²SCAN+rVV10": {"on_each_member's_sign": {"agree": 8, "disagree": 0}, "on_each_pair's_order": {"agree": 21, "disagree": 0, "too_close_to_tell": 7}, "mean_difference": 0.858, "mean_absolute_difference_as_percent_of_the_mean_size": 18.4, "mean_absolute_difference_in_changes_between_members_as_percent_of_their_mean_size": 44.1}}}, {"quantity": "the tetragonal phase's mean static permittivity", "methods_and_checks": ["DFT, for one domain at 0 K, from structures that the learned potential PET-MAD proposed. Each functional has its own relaxations. Against measurements, the static permittivity of stress-free cells in r²SCAN+rVV10 had errors of −31 to +145% (8 values) in HfO2 and its alloys and −11 to +27% (6 values) in ZrO2 and its alloys."], "members": [{"member": "Al", "r²SCAN+rVV10": 53.9, "r²SCAN": 62.7, "PBEsol": 57.5, "LDA": 46.3, "HSE06": 56.3}, {"member": "Ga", "note": "Its own record lists a doubt. The tetragonal phase's ions don't respond linearly to fields of ±1 MV/cm in r²SCAN+rVV10, so its linear values may hold only for much smaller ones.", "r²SCAN+rVV10": 53.0, "r²SCAN": 70.6, "PBEsol": 56.8, "LDA": 45.6, "HSE06": 65.0}, {"member": "In", "r²SCAN+rVV10": 67.5, "r²SCAN": 78.7, "PBEsol": 71.9, "LDA": 46.5, "HSE06": 69.3}, {"member": "Sc", "r²SCAN+rVV10": 61.8, "r²SCAN": 98.1, "PBEsol": 64.3, "LDA": 44.2, "HSE06": 74.1}, {"member": "Y", "r²SCAN+rVV10": 56.3, "r²SCAN": 94.0, "PBEsol": 58.8, "LDA": 42.0, "HSE06": 62.9}, {"member": "La", "r²SCAN+rVV10": 56.6, "r²SCAN": 64.1, "PBEsol": 61.9, "LDA": 43.5, "HSE06": 60.7}, {"member": "Gd", "r²SCAN+rVV10": 57.7, "r²SCAN": 68.2, "PBEsol": 59.5, "LDA": 42.3, "HSE06": 67.0}, {"member": "Lu", "r²SCAN+rVV10": 56.5, "r²SCAN": 74.7, "PBEsol": 59.5, "LDA": 42.3, "HSE06": 87.7}], "agreement": {"margin": 0.5, "all methods": {"on_each_member's_sign": {"agree": 8, "disagree": 0}, "on_each_pair's_order": {"agree": 6, "disagree": 21, "too_close_to_tell": 1}}, "r²SCAN against r²SCAN+rVV10": {"on_each_member's_sign": {"agree": 8, "disagree": 0}, "on_each_pair's_order": {"agree": 18, "disagree": 7, "too_close_to_tell": 3}, "mean_difference": 18.5, "mean_absolute_difference_as_percent_of_the_mean_size": 31.9, "mean_absolute_difference_in_changes_between_members_as_percent_of_their_mean_size": 260.4}, "PBEsol against r²SCAN+rVV10": {"on_each_member's_sign": {"agree": 8, "disagree": 0}, "on_each_pair's_order": {"agree": 23, "disagree": 1, "too_close_to_tell": 4}, "mean_difference": 3.36, "mean_absolute_difference_as_percent_of_the_mean_size": 5.8, "mean_absolute_difference_in_changes_between_members_as_percent_of_their_mean_size": 26.5}, "LDA against r²SCAN+rVV10": {"on_each_member's_sign": {"agree": 8, "disagree": 0}, "on_each_pair's_order": {"agree": 11, "disagree": 11, "too_close_to_tell": 6}, "mean_difference": -13.8, "mean_absolute_difference_as_percent_of_the_mean_size": 23.9, "mean_absolute_difference_in_changes_between_members_as_percent_of_their_mean_size": 104.7}, "HSE06 against r²SCAN+rVV10": {"on_each_member's_sign": {"agree": 8, "disagree": 0}, "on_each_pair's_order": {"agree": 18, "disagree": 7, "too_close_to_tell": 3}, "mean_difference": 9.96, "mean_absolute_difference_as_percent_of_the_mean_size": 17.2, "mean_absolute_difference_in_changes_between_members_as_percent_of_their_mean_size": 193.9}}}, {"quantity": "the monoclinic phase's mean static permittivity", "methods_and_checks": ["DFT, for one domain at 0 K, from structures that the learned potential PET-MAD proposed. Each functional has its own relaxations. Against measurements, the static permittivity of stress-free cells in r²SCAN+rVV10 had errors of −31 to +145% (8 values) in HfO2 and its alloys and −11 to +27% (6 values) in ZrO2 and its alloys."], "members": [{"member": "Al", "r²SCAN+rVV10": 20.0, "r²SCAN": 20.3, "PBEsol": 20.8, "LDA": 19.7, "HSE06": 19.6}, {"member": "Ga", "r²SCAN+rVV10": 20.1, "r²SCAN": 20.4, "PBEsol": 20.9, "LDA": 19.8, "HSE06": 19.6}, {"member": "In", "r²SCAN+rVV10": 19.9, "r²SCAN": 20.2, "PBEsol": 20.8, "LDA": 19.7, "HSE06": 19.4}, {"member": "Sc", "r²SCAN+rVV10": 19.9, "r²SCAN": 20.2, "PBEsol": 20.8, "LDA": 19.6, "HSE06": 19.4}, {"member": "Y", "r²SCAN+rVV10": 20.0, "r²SCAN": 20.3, "PBEsol": 20.8, "LDA": 19.6, "HSE06": 19.4}, {"member": "La", "r²SCAN+rVV10": 20.5, "r²SCAN": 20.9, "PBEsol": 21.3, "LDA": 20.1, "HSE06": 20.0}, {"member": "Gd", "r²SCAN+rVV10": 20.1, "r²SCAN": 20.4, "PBEsol": 20.9, "LDA": 19.7, "HSE06": 19.5}, {"member": "Lu", "r²SCAN+rVV10": 19.9, "r²SCAN": 20.2, "PBEsol": 20.7, "LDA": 19.6, "HSE06": 19.4}], "agreement": {"margin": 0.2, "all methods": {"on_each_member's_sign": {"agree": 8, "disagree": 0}, "on_each_pair's_order": {"agree": 7, "disagree": 0, "too_close_to_tell": 21}}, "r²SCAN against r²SCAN+rVV10": {"on_each_member's_sign": {"agree": 8, "disagree": 0}, "on_each_pair's_order": {"agree": 7, "disagree": 0, "too_close_to_tell": 21}, "mean_difference": 0.312, "mean_absolute_difference_as_percent_of_the_mean_size": 1.6, "mean_absolute_difference_in_changes_between_members_as_percent_of_their_mean_size": 12.1}, "PBEsol against r²SCAN+rVV10": {"on_each_member's_sign": {"agree": 8, "disagree": 0}, "on_each_pair's_order": {"agree": 7, "disagree": 0, "too_close_to_tell": 21}, "mean_difference": 0.825, "mean_absolute_difference_as_percent_of_the_mean_size": 4.1, "mean_absolute_difference_in_changes_between_members_as_percent_of_their_mean_size": 20.7}, "LDA against r²SCAN+rVV10": {"on_each_member's_sign": {"agree": 8, "disagree": 0}, "on_each_pair's_order": {"agree": 7, "disagree": 0, "too_close_to_tell": 21}, "mean_difference": -0.325, "mean_absolute_difference_as_percent_of_the_mean_size": 1.6, "mean_absolute_difference_in_changes_between_members_as_percent_of_their_mean_size": 37.9}, "HSE06 against r²SCAN+rVV10": {"on_each_member's_sign": {"agree": 8, "disagree": 0}, "on_each_pair's_order": {"agree": 7, "disagree": 0, "too_close_to_tell": 21}, "mean_difference": -0.513, "mean_absolute_difference_as_percent_of_the_mean_size": 2.6, "mean_absolute_difference_in_changes_between_members_as_percent_of_their_mean_size": 32.8}}}]}